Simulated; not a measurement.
{"formula": "ZrBr4", "space_group": "C2/c", "property": "spin–orbit splittings at the band edges", "method": {"name": "r²SCAN with spin–orbit coupling", "program": "dft", "known_error": "In our tests on 11 semiconductors with no atom heavier than tellurium, r²SCAN's split-off energies were typically 5% under the measured ones (in Carrier and Wei, arXiv:cond-mat/0403409), while its gaps are usually too narrow, and its spin splittings have had only one test against measurement (Sakano et al., arXiv:1205.3005)."}, "notes": ["The bands, and so the gap, were made self-consistent with spin–orbit coupling, with no atom moved.", "The crystal has an inversion, which with time reversal keeps every level twofold, so no band's spins are split.", "Coordinates of k are in the reciprocal axes of the conventional cell.", "The remaining notes are on the crystal's structure and ground state.", "The gap of a halide in r²SCAN+rVV10 is typically 25 to 35% too narrow, by our tests."], "structure": {"cell": {"a": 7.601, "b": 15.545, "c": 6.538, "beta": 123.79}, "sites": [["Zr", "4e", 0, 0.0812, 0.25], ["Br", "8f", 0.2355, 0.056, 0.7331], ["Br", "8f", 0.2534, 0.1835, 0.256]], "relaxed_in": "r²SCAN+rVV10", "starting_structure": "a calculated one from the Alexandria database"}, "values": {"r²SCAN_gap_without_the_coupling_eV": 2.92, "r²SCAN_gap_with_the_coupling_eV": 2.89, "valence_top_at": "zone-boundary point k = (0, 1, 0)", "conduction_bottom_at": "near k = (0.12, 0.96, −0.5)", "valence_spin_splitting_meV": 0, "valence_spin_splitting_coefficient_α_eV_Å": 0, "conduction_spin_splitting_meV": 0, "conduction_spin_splitting_coefficient_α_eV_Å": 0}, "ground_state": {"method": "r²SCAN+rVV10", "program": "dft", "energy_above_hull_meV_per_atom": 0, "magnetic_order": "none"}, "notes_on_the_results": {"notes": ["Without the coupling, neither edge is a threefold level that lies clear of the other bands, so no split-off energy is given."]}, "run_times": {"this_property": ["r²SCAN single point, 2 runs (10 atoms): 7 s (36 k-points) and 11 s (120 k-points) on 4 vCPUs (Intel Xeon).", "r²SCAN single point with band energies (10 atoms, 36 k-points, bands at 85 k-points): 23 s on 16 vCPUs (Intel Xeon).", "r²SCAN single point with band energies, 2 runs (10 atoms, 36 k-points): 12 s (bands at 43 k-points) and 13 s (bands at 15 k-points) on 4 vCPUs (Intel Xeon).", "r²SCAN+SOC single point with band energies (10 atoms, 36 k-points, with a search for the band edges over many further k-points): 15 s on 16 vCPUs (Intel Xeon).", "Together these used 13 vCPU-minutes."]}}